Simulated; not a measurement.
{"formula": "KCaCrCl6", "space_group": "P-31c", "property": "relaxed structure and formation energy", "method": {"name": "r²SCAN+U+rVV10 (U = 1 eV on Cr)", "program": "dft", "known_error": "On oxides and halides with a U in our tests, it missed measured formation enthalpies by 0.03 eV per atom and volumes by 2% on average. Its competing phases and elements may have used any of our builds. Put on one zero, their energies agreed within 0.13 meV per atom in nine of ten, but about one magnetic run in fifty ended in another state."}, "notes": ["A learned potential took the relaxation's first steps, and DFT finished it. No distortion of lower symmetry was looked for, except any that an order of spins or orbitals brings, so the crystal may be unstable against one.", "The hull is built from a list of measured and predicted phases of these elements, in the same method. Most of those were relaxed by a learned potential and then loosely by DFT, which in a few left the potential's cell as it was.", "The energies of the metals with a U, and of O₂, F₂ and Cl₂, each have a shift that is fitted to measured formation enthalpies.", "The formation energy is relative to bcc K, fcc Ca, Cr's fitted energy and Cl₂'s fitted energy.", "Our list of phases has no other structure of this formula, so none was compared.", "In our tests on five chlorides and bromides, the gap in r²SCAN with a U was up to 1.5 eV too narrow.", "r²SCAN+U+rVV10 can choose the wrong magnetic order, or give one to a crystal that really has none."], "caution": "Some of these results are doubtful; see the notes after them.", "values": {"formation_energy_eV_per_atom": -2.034, "energy_above_hull_meV_per_atom": 28, "band_gap_eV": 3.05, "gap_is_direct": true, "least_direct_gap_eV": 3.05, "density_g_per_cm3": 2.29, "volume_Å3_per_atom": 27.67, "magnetic_order": "ferromagnetic", "kind_of_order_is_decided_in_this_method": false, "net_moment_μB_per_formula_unit": 3.0, "dimensions_of_bonding": 3, "is_polar": false, "nearest_neighbours_Å": {"Cr–Cl": 2.37, "Ca–Cl": 2.72, "K–Cl": 3.07}, "neighbours": {"K": "6 Cl at 3.07 Å [KCl₆ octahedron]", "Ca": "6 Cl at 2.72 Å [CaCl₆ octahedron, angles 75 to 96°]", "Cr": "6 Cl at 2.37 Å [CrCl₆ octahedron]", "Cl": "1 Cr at 2.37 Å, 1 Ca at 2.72 Å and 1 K at 3.07 Å"}, "shortest_distances_of_other_pairs_Å": {"Ca–Cr": 3.86}, "lowest_mixture_of_other_formulas": [{"formula": "KCa2Cl5", "space_group": "P2_1/c", "share_of_atoms": 0.444, "formation_energy_eV_per_atom": -2.632, "structure_is_by_analogy": true}, {"formula": "CrCl3", "space_group": "R-3", "share_of_atoms": 0.296, "formation_energy_eV_per_atom": -1.428, "structure_is_from": "the Materials Project"}, {"formula": "K3Cr2Cl9", "space_group": "P6_3/mmc", "share_of_atoms": 0.259, "formation_energy_eV_per_atom": -1.809, "structure_is_by_analogy": true}], "energy_above_that_mixture_meV_per_atom": 28}, "structure": {"cell": {"a": 6.688, "c": 12.854}, "sites": [["K", "2b", 0, 0, 0], ["Ca", "2c", "1/3", "2/3", 0.25], ["Cr", "2d", "2/3", "1/3", 0.25], ["Cl", "12i", 0.0398, 0.3871, 0.642]], "relaxed_in": "r²SCAN+U+rVV10 (U = 1 eV on Cr)", "before_relaxation": {"source": "a calculated one from the Alexandria database", "space_group": "P-31c", "cell": {"a": 6.753, "c": 13.534}, "sites": [["K", "2b", 0, 0, 0], ["Ca", "2c", "1/3", "2/3", 0.25], ["Cr", "2d", "2/3", "1/3", 0.25], ["Cl", "12i", 0.0415, 0.3888, 0.6471]]}}, "notes_on_the_results": {"notes": ["The lowest orders that were compared lie within 1 meV per magnetic atom of each other, so in this method the crystal would order only below about 10 K, if at all, unless other pairs of spins couple more strongly.", "Through its 6 Cl, Ca shares edges with 3 Cr. Through its 6 Cl, Cr shares edges with 3 Ca. That count leaves out K.", "The magnetic order is undecided, since the lowest states are too close to rank with confidence.", "Occupations of the d shells' natural orbitals, out of 1 for each spin, with U = 1 eV on Cr: Cr, majority 0.98 × 3, 0.37 × 2 and minority 0.25 × 2, 0.08 × 3.", "The band gap is direct, at a point near k = (0.59, −0.27, 0.44). Both edges of the gap belong to the majority spin. The conduction bands are as low at M, to within 0.01 eV. Here k is in the reciprocal axes of the conventional cell."]}, "run_times": {"relaxation_and_ground_state": ["The learned potential PET-OMat, first guess at the structure, which DFT may not use (18 atoms): 9 s on 4 vCPUs (AMD EPYC).", "r²SCAN+U+rVV10 single point, 4 runs (18 atoms, 32 k-points): from 16 s (light settings) to 32 s (spin-polarised) on 4 vCPUs (Intel Xeon), summing to 1.7 min.", "r²SCAN+U+rVV10 single point, 6 runs (spin-polarised): from 17 s to 60 s (both of those: 36 atoms, 16 k-points, light settings) on 16 vCPUs (Intel Xeon), summing to 3.3 min.", "r²SCAN+U+rVV10 relaxation (18 atoms, 32 k-points, spin-polarised, 6 steps): 30 s on 16 vCPUs (Intel Xeon).", "r²SCAN+U+rVV10 single point with band energies, 3 runs (18 atoms, 108 k-points, spin-polarised): from 16 s (bands at 25 k-points) to 30 s (bands at 42 k-points) on 16 vCPUs, summing to 62 s.", "Together these used 85 vCPU-minutes."]}}